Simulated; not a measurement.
{"formula": "PbFe2I8", "space_group": "C2/m", "property": "effective masses", "method": {"name": "r²SCAN+U+rVV10 without spin–orbit coupling or phonons, as the bare bands' conductivity masses, averaged over each edge's carriers at 300 K", "program": "The DFT code and BoltzTraP2 26.3.1"}, "notes": ["A carrier's mass is the harmonic mean over directions.", "The distance to the next band is the least at one k-point, among the states within 0.1 eV of the edge.", "Spin–orbit coupling on its heavy atoms can change the masses markedly.", "The moments are held in their order, which a real crystal may have lost at 300 K. Another order, even of nearly the same energy, can halve or double a heavy mass.", "These masses can depend strongly on the U, and with the same U two codes differed by a quarter in one of our tests. Real carriers in such a crystal may hop as small polarons, which are left out.", "The remaining notes are on the crystal's structure and ground state.", "In our tests on five chlorides and bromides, the gap in r²SCAN with a U was up to 1.5 eV too narrow.", "With spin–orbit coupling a gap in r²SCAN+U+rVV10 is usually too narrow, so it needn't be nearer the real one than the gap without.", "r²SCAN+U+rVV10 can choose the wrong magnetic order, or give one to a crystal that really has none."], "caution": "Some of these results are doubtful; see the notes after them.", "values": {"electron_mass_mₑ": 8.5, "electron_masses_by_direction_mₑ": {"along b": 3.5, "at 19° from c": 24, "at 19° from the normal to the bc plane": 40}, "electron_density_of_states_mass_mₑ": 8.3, "effective_density_of_conduction_states_at_300_K_per_cm3": 6e+20, "distance_to_the_next_conduction_band_of_its_spin_eV": 0.0, "hole_mass_mₑ": 3.1, "hole_masses_by_direction_mₑ": {"at 6° from [101]": 1.4, "along b": 6.2, "at 28° from c": 9.4}, "hole_density_of_states_mass_mₑ": 5.2, "effective_density_of_valence_states_at_300_K_per_cm3": 3e+20, "distance_to_the_next_valence_band_of_its_spin_eV": 0.0}, "structure": {"cell": {"a": 15.198, "b": 8.535, "c": 7.092, "beta": 94.62}, "sites": [["Pb", "2a", 0, 0, 0], ["Fe", "4i", 0.1778, 0, 0.6277], ["I", "4i", 0.1817, 0, 0.2658], ["I", "4i", 0.3356, 0, 0.7635], ["I", "8j", 0.0925, 0.2435, 0.7341]], "relaxed_in": "r²SCAN+U+rVV10 (U = 2.5 eV on Fe)", "starting_structure": "a calculated one from the Alexandria database"}, "ground_state": {"method": "r²SCAN+U+rVV10", "program": "dft", "energy_above_hull_meV_per_atom": 80, "magnetic_order": "antiferromagnetic"}, "notes_on_the_results": {"notes": ["The magnetic cell is twice as large as the crystal's primitive cell. That folds the bands, so the next band can be the same one, brought from another wavevector.", "The remaining notes are on the crystal's structure and ground state.", "The crystal's relaxation moved far from the starting structure.", "The ground state's band edges weren't searched for again with spin–orbit coupling, so its gap with that may be too wide."], "on_the_method": {"known_error": "We have no test on magnets or on bands as narrow as its electrons' and holes', whose masses depend strongly on the functional and the U, and whose real carriers often hop as small polarons."}}, "run_times": {"this_property": ["r²SCAN+U+rVV10 single point with band energies, 6 runs (22 atoms, 48 k-points, spin-polarised): from 23 s (bands at 1 k-point) to 6.9 min (bands at 320 k-points) on 16 vCPUs, summing to 22 min.", "BoltzTraP2, band interpolation and Boltzmann transport (22 atoms, 38 bands, 355 irreducible k-points): 7 s on 4 vCPUs (AMD EPYC).", "Together these used 6.0 vCPU-hours."]}}